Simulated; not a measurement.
{"formula": "In3AsSe3", "space_group": "Pmn2_1", "property": "Bader charges", "method": {"name": "r²SCAN+rVV10, with Bader's analysis of the density", "program": "our DFT code", "known_error": "In our tests on over 100 crystals, our DFT code's and VASP's mean charges of an element differed by 0.01 e in the median, and by about 0.3 e at most, in perchlorates, where our DFT code's match a calculation with all the electrons."}, "notes": ["Sites are numbered by element in the order of the structure's list, and are given only where an element's atoms differ by 0.05 e or more.", "A Bader charge is not an oxidation state: in a salt it's usually smaller, and in an alloy it also counts how the atoms share the space.", "Our own script averages the atoms' charges, and gives any maximum of the density on a bond between two like atoms of a non-metal or metalloid to those atoms."], "caution": "The crystal's structure or ground state is in some doubt; see the notes after the results.", "structure": {"cell": {"a": 4.159, "b": 16.59, "c": 5.913}, "sites": [["In", "2a", 0, 0.0657, 0], ["In", "2a", 0, 0.3004, 0.0016], ["In", "2a", 0, 0.566, 0.0095], ["As", "2a", 0, 0.433, 0.2455], ["Se", "2a", 0, 0.1826, 0.2727], ["Se", "2a", 0, 0.7041, 0.2231], ["Se", "2a", 0, 0.9282, 0.2207]], "relaxed_in": "r²SCAN+rVV10", "starting_structure": "a calculated one from the Alexandria database"}, "values": {"mean_charges_e": {"In": 1.02, "As": -0.84, "Se": -0.74}, "charges_of_unlike_sites_e": {"In1": 1.11, "In2": 1.05, "In3": 0.91}, "mean_basin_volumes_Å3": {"In": 21.8, "As": 31.9, "Se": 35.6}}, "ground_state": {"method": "r²SCAN+rVV10", "program": "our DFT code", "energy_above_hull_meV_per_atom": 18, "magnetic_order": "none"}, "notes_on_the_results": {"notes": ["The remaining notes are on the crystal's structure and ground state.", "At its size, the gap in r²SCAN+rVV10 is typically 20 to 40% too narrow, by our tests, and can be under half the real one."]}, "run_times": {"this_property": ["Our DFT code, r²SCAN+rVV10 single point with Bader charges (14 atoms, 100 k-points): 58 s on 4 vCPUs (AMD EPYC)."]}}